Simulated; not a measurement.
{"formula": "MgTe", "space_group": "P6_3/mmc", "property": "spin–orbit splittings at the band edges", "method": {"name": "r²SCAN with spin–orbit coupling", "program": "dft", "known_error": "In our tests on 11 semiconductors with no atom heavier than tellurium, r²SCAN's split-off energies were typically 5% under the measured ones (in Carrier and Wei, arXiv:cond-mat/0403409), while its gaps are usually too narrow, and its spin splittings have had only one test against measurement (Sakano et al., arXiv:1205.3005)."}, "notes": ["The bands, and so the gap, were made self-consistent with spin–orbit coupling, with no atom moved.", "The crystal has an inversion, which with time reversal keeps every level twofold, so no band's spins are split.", "The remaining notes are on the crystal's structure and ground state.", "A crystal with this formula and space group has been made, but this one began from another, predicted structure, and needn't have the same arrangement of atoms.", "The gap in r²SCAN+rVV10 is typically 20 to 30% too narrow, by our tests.", "With spin–orbit coupling a gap in r²SCAN+rVV10 is usually too narrow, so it needn't be nearer the real one than the gap without."], "caution": "Some of these results are doubtful; see the notes after them.", "structure": {"cell": {"a": 4.192, "c": 13.668}, "sites": [["Mg", "4f", "1/3", "2/3", 0.6247], ["Te", "2a", 0, 0, 0], ["Te", "2c", "1/3", "2/3", 0.25]], "relaxed_in": "r²SCAN+rVV10", "starting_structure": "a calculated one from the Open Quantum Materials Database"}, "values": {"r²SCAN_gap_without_the_coupling_eV": 1.46, "r²SCAN_gap_with_the_coupling_eV": 1.21, "valence_top_at": "Γ", "conduction_bottom_at": "M", "valence_spin_splitting_meV": 0, "valence_spin_splitting_coefficient_α_eV_Å": 0, "conduction_spin_splitting_meV": 0, "conduction_spin_splitting_coefficient_α_eV_Å": 0}, "measured": ["Measured on MgTe (phase not stated): band gap 3.5 eV (approximate).", "Measured on MgTe (phase not stated): band gap 3.49 eV."], "ground_state": {"method": "r²SCAN+rVV10", "program": "dft", "energy_above_hull_meV_per_atom": 27, "magnetic_order": "none"}, "notes_on_the_results": {"notes": ["Without the coupling, the valence edge at Γ has three levels within 74 meV. With it, the second pair of levels there lies 57 meV lower than the first, and the third 324 meV lower. The closest fit to one threefold level has a split-off energy of 290 meV. That doesn't count as a value, since without the coupling another level lies only 259 meV beyond them, and may be among those pairs.", "Without the coupling, the conduction edge isn't a threefold level that lies clear of the other bands, so it gets no split-off energy.", "The remaining notes are on the crystal's structure and ground state.", "The crystal lies 27 meV per atom above another structure of this formula, a measured one (COD 1538744) in space group P6_3mc."]}, "run_times": {"this_property": ["r²SCAN single point, 2 runs (8 atoms): 6 s (72 k-points) and 8 s (243 k-points) on 4 vCPUs (AMD EPYC).", "r²SCAN single point with band energies, 2 runs (8 atoms, 72 k-points): 6 s (bands at 8 k-points) and 11 s (bands at 47 k-points) on 4 vCPUs (AMD EPYC).", "r²SCAN+SOC single point with band energies (8 atoms, 72 k-points, with a search for the band edges over many further k-points): 8 s on 16 vCPUs (AMD EPYC).", "Together these used 4.2 vCPU-minutes."]}}